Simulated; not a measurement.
{"formula": "MgInNpBr6", "space_group": "P-31c", "property": "relaxed structure and formation energy", "method": {"name": "r²SCAN+U (U = 1 eV on Np)", "program": "dft", "known_error": "On 18 oxides and halides of Np and Pu in our tests, each left out of the fit of its elements' energies, it missed measured formation enthalpies by 0.04 eV per atom on average, but, partly against estimated enthalpies, it put some halides 0.05 to 0.27 too low."}, "notes": ["A learned potential took the relaxation's first steps, and DFT finished it. No distortion of lower symmetry was looked for, except any that an order of spins or orbitals brings, so the crystal may be unstable against one.", "The values with spin–orbit coupling rest on a further run, with no atom moved and the spins started along c. All the others leave it out.", "The hull is built from a list of measured and predicted phases of these elements, in the same method. Most of those were relaxed by a learned potential and then loosely by DFT, which in a few left the potential's cell as it was.", "The energies of the metals with a U, and of O₂, F₂ and Cl₂, each have a shift that is fitted to measured formation enthalpies.", "In our tests on halides, partly against estimated enthalpies, the method favoured trivalent Np too much, by up to 0.25 eV per atom, which bears on the energy above the hull.", "Our list of phases has no other structure of this formula, so none was compared.", "The moments on neptunium are the spins alone, without the orbital moment, which opposes the spin and is usually as large or larger. The real moments on neptunium, and their order, may be quite different, or they may vanish.", "Neptunium has no stable isotope, so this crystal is radioactive.", "The formation energy isn't corrected for spin–orbit coupling.", "In our tests on NpO₂ and PuO₂, the gap in r²SCAN+U was 0.9 to 1.4 eV too narrow (against the measured gaps in McCleskey et al., J. Appl. Phys. 113, 013515, 2013).", "r²SCAN+U can choose the wrong magnetic order, or give one to a crystal that really has none."], "caution": "Some of these results are doubtful; see the notes after them.", "structure": {"cell": {"a": 7.3, "c": 14.025}, "sites": [["Mg", "2c", "1/3", "2/3", 0.25], ["In", "2b", 0, 0, 0], ["Np", "2d", "2/3", "1/3", 0.25], ["Br", "12i", 0.0233, 0.3782, 0.138]], "relaxed_in": "r²SCAN+U (U = 1 eV on Np)", "before_relaxation": {"source": "a calculated one from the Alexandria database", "space_group": "P-31c", "cell": {"a": 7.302, "c": 14.29}, "sites": [["Mg", "2c", "1/3", "2/3", 0.25], ["In", "2b", 0, 0, 0], ["Np", "2d", "2/3", "1/3", 0.25], ["Br", "12i", 0.0196, 0.3783, 0.1391]]}}, "values": {"formation_energy_eV_per_atom": -1.576, "energy_above_hull_meV_per_atom": 49, "band_gap_eV": 2.77, "gap_is_direct": false, "least_direct_gap_eV": 2.78, "density_g_per_cm3": 4.39, "volume_Å3_per_atom": 35.96, "magnetic_order": "ferromagnetic", "kind_of_order_is_decided_in_this_method": false, "net_moment_μB_per_formula_unit": 4.0, "band_gap_with_spin_orbit_eV": 2.67, "dimensions_of_bonding": 3, "is_polar": false, "nearest_neighbours_Å": {"Mg–Br": 2.69, "Np–Br": 2.92, "In–Br": 3.31}, "neighbours": {"Mg": "6 Br at 2.69 Å [MgBr₆ octahedron, angles 87 to 95°]", "In": "6 Br at 3.31 Å [InBr₆ octahedron]", "Np": "6 Br at 2.92 Å [NpBr₆ octahedron, angles 79 to 95°]", "Br": "1 Mg at 2.69 Å, 1 Np at 2.92 Å and 1 In at 3.31 Å"}, "lowest_mixture_of_other_formulas": [{"formula": "In2NpBr5", "space_group": "Pnma", "share_of_atoms": 0.444, "formation_energy_eV_per_atom": -1.382, "structure_is_from": "Alexandria"}, {"formula": "MgBr2", "space_group": "P-3m1", "share_of_atoms": 0.333, "formation_energy_eV_per_atom": -1.716, "structure_is_from": "the Materials Project"}, {"formula": "NpBr3", "space_group": "P6_3/m", "share_of_atoms": 0.222, "formation_energy_eV_per_atom": -1.975, "structure_is_from": "the Materials Project"}], "energy_above_that_mixture_meV_per_atom": 49}, "notes_on_the_results": {"notes": ["Through its 6 Br, Mg shares edges with 3 Np, and corners with 6 In. Through its 6 Br, In shares corners with 6 Mg and 6 Np. Through its 6 Br, Np shares edges with 3 Mg, and corners with 6 In.", "The formation energy is relative to hcp Mg, tetragonal In, Np's fitted energy and solid Br₂.", "The magnetic order is undecided, since the lowest states are too close to rank with confidence. The spins lie 7.3 Å or more apart and hardly couple, so they would be paramagnetic at all but the lowest temperatures.", "Occupations of the f shells' natural orbitals, out of 1 for each spin, with U = 1 eV on Np: Np, majority 1.00 × 4, 0.05, 0.02 × 2 and minority 0.04, 0.03 × 2, 0.01 × 3, 0.00. These 5f orbitals are found without spin–orbit coupling, which would mix them, so the real states are combinations of them.", "The electrons with a U may settle in several states, and this is the lowest that a search found in this cell.", "The band gap is indirect, from a point near k = (0.14, 0.14, 0.08) to a point near k = (0.61, −0.28, 0.33). Both edges of the gap belong to the majority spin. The least direct gap within one spin lies at a point near k = (0.14, 0.14, 0.08). Here k is in the reciprocal axes of the conventional cell."]}, "run_times": {"relaxation_and_ground_state": ["The learned potential PET-OMat, first guess at the structure, which DFT may not use (18 atoms): 10 s on 4 vCPUs (AMD EPYC).", "r²SCAN+U single point, 6 runs (18 atoms, spin-polarised): from 40 s (12 k-points, light settings) to 1.7 min (32 k-points) on 4 vCPUs (Intel Xeon), summing to 7.2 min.", "r²SCAN+U single point, 4 runs (36 atoms, 16 k-points, spin-polarised, light settings): 23 to 68 s each on 16 vCPUs (Intel Xeon), summing to 3.6 min.", "r²SCAN+U search for the lowest filling of the orbitals, 2 runs (18 atoms, 4 k-points, spin-polarised, light settings): 27 to 47 s each on 4 vCPUs (Intel Xeon).", "r²SCAN+U relaxation, 3 runs (18 atoms, spin-polarised): from 79 s (75 k-points, 2 steps) to 2.7 min (32 k-points, 8 steps) on 16 vCPUs (Intel Xeon), summing to 5.8 min.", "r²SCAN+U single point with band energies, 4 runs (18 atoms, spin-polarised): from 37 s (12 k-points, bands at 14 k-points) to 75 s (75 k-points, bands at 30 k-points) on 16 vCPUs (Intel Xeon), summing to 4.2 min.", "r²SCAN+U+SOC single point with band energies (18 atoms, 12 k-points, bands at 14 k-points): 2.5 min on 16 vCPUs (Intel Xeon).", "Together these used 4.8 vCPU-hours."]}}